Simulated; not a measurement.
{"series": "Oxygen vacancies in amorphous InGaZnO₄ of low density (5.53 g/cm³)", "what_changes": "the site, named by the metals about the O that was taken out", "about": "These values are gathered from the members' own records, and the series may have further members that aren't given here. A pair of members is compared in the methods that have both. The methods disagree on it if two put it in opposite orders, each by more than any stated margin, and it's otherwise too close to tell if one is within that margin. Signs are counted likewise. A percentage is null where the mean size is within the margin. Agreement between methods doesn't show that they're right.", "quantities": [{"quantity": "the level (+2/0) from the conduction edge, in eV", "methods_and_checks": ["Plane-wave PAW DFT, in periodic amorphous cells of about 72 metal atoms that a learned potential quenched and r²SCAN relaxed. r²SCAN found the structures, and the hybrids are single points there. DD-PBE0 has 1/ε∞ of exact exchange, and HISS is a double range-separated hybrid. \"HSE06, relaxed\" is no single point, but has each structure converged again in HSE06. At each charge DFT relaxed starting structures about the site, and for a full shell that stayed there a learned potential proposed more. The lowest form at the site was taken, which needn't be the lowest in the cell. Where hops were searched, it then settled, step by step, into any lower minimum that it reaches with its electrons kept, either over less than 0.2 eV or, if that minimum is no hop away, by a way no higher than its lowest hop. Values are for the settled form unless they say otherwise. A vacancy lies at that O site of the perfect film which is left over when all O are matched to those by the least movement, so it can move while trapped electrons stay on some of the same metals. An ionised one often settles at another site, and its main level then includes that move. Annealing, which wasn't done, would let an ionised one find lower sites and the glass close up further about it, and so raise its levels. A formation energy has the Fermi level at the conduction edge, counts O from ½O₂ and H from ½H₂ at rest, and has Kumagai and Oba's correction for a charge's images. A level (q/q′) is the Fermi level at which those charges tie. Levels are counted from the same method's conduction edge in the perfect cell, with its atoms at rest, so a negative one is in the gap and a positive one in the band. A site that has no such form, as one that traps nothing, has no value. From each method's conduction edge, 29 levels lay on average 0.57 eV higher in r²SCAN than in the RPA with G₀W₀'s edge, and 0.40 higher in HSE06 (19 and 14% of G₀W₀'s gap). DD-PBE0's and HISS's differed from the RPA's by 2 and 5% of it (root mean squares), though their gaps are 17% wider. In a larger sample r²SCAN's offset from the RPA was about 60% greater in Ga₂O₃ than in In-rich films, and HSE06's 35% (from seven and eight levels), so both probably understate a fall in levels with Ga. Shallow forms may ionise in a larger cell, and are commonest in films with little Ga. We found no measured thermodynamic level or formation energy of this defect in an amorphous film, so those and their trends with composition are unchecked. In crystalline ZnO, each method makes the vacancy deep, with no stable +1 charge, as is observed. Its filled level's depth there was 32% (1.0 eV) less than its absorption peak's energy in HSE06, which misses our bar of 0.8 eV, and 9 to 11% less in DD-PBE0 and HISS. With no bar set, 53 neutral vacancies' filled levels in amorphous InGaZnO₄ were compared with the mean optical depths of states in two sorts of transistor, which were put down to vacancies only by comparison with DFT. On average HSE06's were 17 and 31% too shallow, DD-PBE0's 36 and 13% too deep, and HISS's within 15%. HSE06's gap of amorphous InGaZnO₄ is 21% under measured ones, and DD-PBE0's and HISS's are 8 to 9% over."], "members": [{"member": "cell 1, site 110 (GaZn2)", "r²SCAN": 0.35, "HSE06": 0.19, "DD-PBE0": -0.25, "HISS": -0.1, "HSE06, relaxed": 0.16}, {"member": "cell 1, site 111 (InGa2)", "r²SCAN": 0.35, "DD-PBE0": -0.28, "HISS": -0.1, "HSE06, relaxed": 0.11}, {"member": "cell 1, site 145 (In3Ga)", "r²SCAN": -0.03, "HSE06": -0.28, "DD-PBE0": -0.76, "HISS": -0.67, "HSE06, relaxed": -0.29}, {"member": "cell 1, site 158 (In2Ga)", "r²SCAN": 0.24, "HSE06": -0.03, "DD-PBE0": -0.48, "HISS": -0.36, "HSE06, relaxed": -0.08}, {"member": "cell 2, site 116 (In2GaZn)", "r²SCAN": 0.01, "HSE06": -0.2, "DD-PBE0": -0.65, "HSE06, relaxed": -0.23}, {"member": "cell 2, site 153 (InGa2Zn)", "r²SCAN": 0.43, "HSE06": 0.26, "DD-PBE0": -0.16, "HISS": 0.04, "HSE06, relaxed": 0.23}, {"member": "cell 2, site 166 (In3Ga)", "r²SCAN": 0.2, "HSE06": -0.06, "HISS": -0.49, "HSE06, relaxed": -0.09}, {"member": "cell 2, site 81 (In2Ga)", "r²SCAN": -0.21, "HSE06": -0.46, "DD-PBE0": -0.92, "HISS": -0.86, "HSE06, relaxed": -0.48}, {"member": "cell 3, site 116 (GaZn2)", "note": "Its trapped form is shallow in r²SCAN.", "r²SCAN": 0.42, "HSE06": 0.23, "DD-PBE0": -0.22, "HISS": -0.11, "HSE06, relaxed": 0.21}, {"member": "cell 3, site 129 (Ga2Zn3)", "r²SCAN": 0.4, "HSE06": 0.16, "DD-PBE0": -0.32, "HISS": -0.28, "HSE06, relaxed": 0.16}, {"member": "cell 3, site 84 (In3Ga)", "r²SCAN": -0.26, "DD-PBE0": -0.92, "HISS": -0.83}, {"member": "cell 3, site 93 (In3)", "note": "Its defect led to a lower form of the cell.", "r²SCAN": 0.18, "HSE06": -0.13, "DD-PBE0": -0.62, "HISS": -0.59, "HSE06, relaxed": -0.17}, {"member": "cell 4, site 114 (InGa2Zn)", "r²SCAN": 0.64, "HSE06": 0.42, "DD-PBE0": -0.04, "HISS": 0.04, "HSE06, relaxed": 0.38}, {"member": "cell 4, site 130 (In2GaZn)", "r²SCAN": 0.16, "HSE06": -0.08, "DD-PBE0": -0.53, "HISS": -0.34, "HSE06, relaxed": -0.13}, {"member": "cell 4, site 141 (InGaZn)", "r²SCAN": 0.0, "HSE06": -0.2, "DD-PBE0": -0.63, "HISS": -0.44, "HSE06, relaxed": -0.24}, {"member": "cell 4, site 86 (InGaZn)", "r²SCAN": -0.36, "HSE06": -0.6, "DD-PBE0": -1.07, "HISS": -0.94, "HSE06, relaxed": -0.61}, {"member": "cell 5, site 101 (In2Ga)", "note": "Its defect led to a lower form of the cell.", "r²SCAN": 0.25, "HSE06": 0.12, "DD-PBE0": -0.3, "HISS": -0.07, "HSE06, relaxed": 0.08}, {"member": "cell 5, site 152 (In2Zn2)", "r²SCAN": 0.14, "HSE06": -0.14, "DD-PBE0": -0.6, "HSE06, relaxed": -0.18}, {"member": "cell 5, site 166 (GaZn3)", "r²SCAN": 0.28, "HSE06": 0.11, "DD-PBE0": -0.31, "HISS": -0.1, "HSE06, relaxed": 0.07}, {"member": "cell 5, site 99 (In2Ga)", "r²SCAN": -0.12, "HSE06": -0.32, "DD-PBE0": -0.76, "HISS": -0.61, "HSE06, relaxed": -0.35}, {"member": "cell 6, site 106 (In2Ga)", "r²SCAN": 0.1, "HSE06": -0.14, "DD-PBE0": -0.6, "HSE06, relaxed": -0.17}, {"member": "cell 6, site 156 (In3Zn)", "r²SCAN": 0.34, "HSE06": 0.05, "HISS": -0.3, "HSE06, relaxed": 0.02}, {"member": "cell 6, site 164 (InGaZn2)", "r²SCAN": 0.0, "HSE06": -0.19, "DD-PBE0": -0.65, "HISS": -0.52, "HSE06, relaxed": -0.22}, {"member": "cell 6, site 78 (In2Ga2)", "r²SCAN": -0.12, "HSE06": -0.35, "DD-PBE0": -0.8, "HISS": -0.66, "HSE06, relaxed": -0.39}, {"member": "cell 7, site 120 (In2Ga2)", "r²SCAN": 0.48, "HSE06": 0.23, "DD-PBE0": -0.23, "HISS": -0.07, "HSE06, relaxed": 0.19}, {"member": "cell 7, site 136 (InGaZn)", "note": "Its trapped form is shallow in r²SCAN.", "r²SCAN": 0.11, "HSE06": -0.07, "DD-PBE0": -0.5, "HISS": -0.32, "HSE06, relaxed": -0.12}, {"member": "cell 7, site 147 (GaZn2)", "r²SCAN": 0.1, "HSE06": -0.11, "DD-PBE0": -0.55, "HISS": -0.38, "HSE06, relaxed": -0.17}, {"member": "cell 7, site 152 (InGaZn2)", "r²SCAN": 0.67, "HSE06": 0.45, "DD-PBE0": 0.02, "HISS": 0.21, "HSE06, relaxed": 0.42}, {"member": "cell 8, site 127 (In4)", "r²SCAN": 0.29, "HSE06": 0.06, "DD-PBE0": -0.35, "HISS": -0.16, "HSE06, relaxed": 0.03}, {"member": "cell 8, site 142 (Ga2Zn2)", "r²SCAN": -0.01, "HSE06": -0.24, "DD-PBE0": -0.69, "HISS": -0.55, "HSE06, relaxed": -0.26}, {"member": "cell 8, site 85 (In2Zn)", "r²SCAN": -0.22, "HSE06": -0.48, "DD-PBE0": -0.94, "HISS": -0.82}, {"member": "cell 8, site 88 (InGa2)", "r²SCAN": -0.24, "HSE06": -0.49, "DD-PBE0": -0.93, "HISS": -0.78, "HSE06, relaxed": -0.52}]}, {"quantity": "the level (+2/0) from the conduction edge once each charge has made the most downhill of its lowest few hops, if any, in eV", "methods_and_checks": ["Plane-wave PAW DFT, in periodic amorphous cells of about 72 metal atoms that a learned potential quenched and r²SCAN relaxed. r²SCAN found the structures, and the hybrids are single points there. DD-PBE0 has 1/ε∞ of exact exchange, and HISS is a double range-separated hybrid. \"HSE06, relaxed\" is no single point, but has each structure converged again in HSE06. At each charge DFT relaxed starting structures about the site, and for a full shell that stayed there a learned potential proposed more. The lowest form at the site was taken, which needn't be the lowest in the cell. Where hops were searched, it then settled, step by step, into any lower minimum that it reaches with its electrons kept, either over less than 0.2 eV or, if that minimum is no hop away, by a way no higher than its lowest hop. Values are for the settled form unless they say otherwise. A vacancy lies at that O site of the perfect film which is left over when all O are matched to those by the least movement, so it can move while trapped electrons stay on some of the same metals. An ionised one often settles at another site, and its main level then includes that move. Annealing, which wasn't done, would let an ionised one find lower sites and the glass close up further about it, and so raise its levels. A formation energy has the Fermi level at the conduction edge, counts O from ½O₂ and H from ½H₂ at rest, and has Kumagai and Oba's correction for a charge's images. A level (q/q′) is the Fermi level at which those charges tie. Levels are counted from the same method's conduction edge in the perfect cell, with its atoms at rest, so a negative one is in the gap and a positive one in the band. A site that has no such form, as one that traps nothing, has no value. From each method's conduction edge, 29 levels lay on average 0.57 eV higher in r²SCAN than in the RPA with G₀W₀'s edge, and 0.40 higher in HSE06 (19 and 14% of G₀W₀'s gap). DD-PBE0's and HISS's differed from the RPA's by 2 and 5% of it (root mean squares), though their gaps are 17% wider. In a larger sample r²SCAN's offset from the RPA was about 60% greater in Ga₂O₃ than in In-rich films, and HSE06's 35% (from seven and eight levels), so both probably understate a fall in levels with Ga. Shallow forms may ionise in a larger cell, and are commonest in films with little Ga. We found no measured thermodynamic level or formation energy of this defect in an amorphous film, so those and their trends with composition are unchecked. In crystalline ZnO, each method makes the vacancy deep, with no stable +1 charge, as is observed. Its filled level's depth there was 32% (1.0 eV) less than its absorption peak's energy in HSE06, which misses our bar of 0.8 eV, and 9 to 11% less in DD-PBE0 and HISS. With no bar set, 53 neutral vacancies' filled levels in amorphous InGaZnO₄ were compared with the mean optical depths of states in two sorts of transistor, which were put down to vacancies only by comparison with DFT. On average HSE06's were 17 and 31% too shallow, DD-PBE0's 36 and 13% too deep, and HISS's within 15%. HSE06's gap of amorphous InGaZnO₄ is 21% under measured ones, and DD-PBE0's and HISS's are 8 to 9% over."], "members": [{"member": "cell 1, site 110 (GaZn2)", "r²SCAN": 0.35, "HSE06": 0.19, "DD-PBE0": -0.25, "HISS": -0.1, "HSE06, relaxed": 0.16}, {"member": "cell 1, site 111 (InGa2)", "r²SCAN": 0.35, "DD-PBE0": -0.28, "HISS": -0.1, "HSE06, relaxed": 0.11}, {"member": "cell 1, site 145 (In3Ga)", "r²SCAN": -0.03, "HSE06": -0.28, "DD-PBE0": -0.76, "HISS": -0.67, "HSE06, relaxed": -0.29}, {"member": "cell 1, site 158 (In2Ga)", "r²SCAN": 0.1, "HSE06": -0.12, "DD-PBE0": -0.58, "HISS": -0.43, "HSE06, relaxed": -0.14}, {"member": "cell 2, site 116 (In2GaZn)", "r²SCAN": 0.23, "HSE06": 0.07, "DD-PBE0": -0.35, "HISS": -0.13, "HSE06, relaxed": 0.05}, {"member": "cell 2, site 153 (InGa2Zn)", "r²SCAN": 0.43, "HSE06": 0.26, "DD-PBE0": -0.16, "HISS": 0.04, "HSE06, relaxed": 0.23}, {"member": "cell 2, site 166 (In3Ga)", "r²SCAN": 0.56, "HSE06": 0.24, "DD-PBE0": -0.25, "HISS": -0.21, "HSE06, relaxed": 0.2}, {"member": "cell 2, site 81 (In2Ga)", "r²SCAN": -0.21, "HSE06": -0.46, "DD-PBE0": -0.92, "HISS": -0.86, "HSE06, relaxed": -0.48}, {"member": "cell 3, site 116 (GaZn2)", "note": "Its trapped form is shallow in r²SCAN.", "r²SCAN": 0.42, "HSE06": 0.23, "DD-PBE0": -0.22, "HISS": -0.11, "HSE06, relaxed": 0.21}, {"member": "cell 3, site 129 (Ga2Zn3)", "r²SCAN": 0.4, "HSE06": 0.16, "DD-PBE0": -0.32, "HISS": -0.28, "HSE06, relaxed": 0.16}, {"member": "cell 3, site 84 (In3Ga)", "r²SCAN": -0.02, "HSE06": -0.26, "DD-PBE0": -0.72, "HISS": -0.55, "HSE06, relaxed": -0.29}, {"member": "cell 3, site 93 (In3)", "note": "Its defect led to a lower form of the cell.", "r²SCAN": 0.09, "HSE06": -0.11, "DD-PBE0": -0.56}, {"member": "cell 4, site 114 (InGa2Zn)", "r²SCAN": 0.64, "HSE06": 0.42, "DD-PBE0": -0.04, "HISS": 0.04, "HSE06, relaxed": 0.38}, {"member": "cell 4, site 130 (In2GaZn)", "r²SCAN": 0.29, "HSE06": 0.13, "DD-PBE0": -0.27, "HISS": -0.01}, {"member": "cell 4, site 141 (InGaZn)", "r²SCAN": 0.57, "HSE06": 0.36, "DD-PBE0": -0.1, "HISS": 0.03, "HSE06, relaxed": 0.32}, {"member": "cell 4, site 86 (InGaZn)", "r²SCAN": 0.25, "HSE06": 0.06, "DD-PBE0": -0.4, "HISS": -0.25, "HSE06, relaxed": 0.01}, {"member": "cell 5, site 101 (In2Ga)", "note": "Its defect led to a lower form of the cell.", "r²SCAN": 0.25, "HSE06": 0.12, "DD-PBE0": -0.3, "HISS": -0.07, "HSE06, relaxed": 0.08}, {"member": "cell 5, site 152 (In2Zn2)", "r²SCAN": 0.14, "HSE06": -0.14, "DD-PBE0": -0.6, "HSE06, relaxed": -0.18}, {"member": "cell 5, site 166 (GaZn3)", "r²SCAN": 0.74, "HSE06": 0.6, "DD-PBE0": 0.17, "HISS": 0.36, "HSE06, relaxed": 0.55}, {"member": "cell 5, site 99 (In2Ga)", "r²SCAN": 0.0, "HSE06": -0.21, "DD-PBE0": -0.68, "HISS": -0.57, "HSE06, relaxed": -0.23}, {"member": "cell 6, site 106 (In2Ga)", "HSE06": -0.02, "DD-PBE0": -0.46, "HISS": -0.26, "HSE06, relaxed": -0.06}, {"member": "cell 6, site 156 (In3Zn)", "r²SCAN": 0.34, "HSE06": 0.05, "HISS": -0.3, "HSE06, relaxed": 0.02}, {"member": "cell 6, site 164 (InGaZn2)", "HSE06": 0.28, "DD-PBE0": -0.16, "HISS": 0.06, "HSE06, relaxed": 0.24}, {"member": "cell 6, site 78 (In2Ga2)", "r²SCAN": -0.07, "HSE06": -0.31, "DD-PBE0": -0.77, "HISS": -0.63, "HSE06, relaxed": -0.34}, {"member": "cell 7, site 120 (In2Ga2)", "r²SCAN": 0.42, "HSE06": 0.2, "DD-PBE0": -0.27, "HISS": -0.11, "HSE06, relaxed": 0.16}, {"member": "cell 7, site 136 (InGaZn)", "note": "Its trapped form is shallow in r²SCAN.", "r²SCAN": 0.23, "HSE06": -0.07, "DD-PBE0": -0.55, "HSE06, relaxed": -0.1}, {"member": "cell 7, site 147 (GaZn2)", "r²SCAN": -0.07, "HSE06": -0.35, "DD-PBE0": -0.8, "HISS": -0.66, "HSE06, relaxed": -0.4}, {"member": "cell 7, site 152 (InGaZn2)", "r²SCAN": 0.67, "HSE06": 0.45, "DD-PBE0": 0.02, "HISS": 0.21, "HSE06, relaxed": 0.42}, {"member": "cell 8, site 127 (In4)", "r²SCAN": 0.22, "HSE06": 0.06, "DD-PBE0": -0.33, "HISS": -0.11, "HSE06, relaxed": 0.01}, {"member": "cell 8, site 142 (Ga2Zn2)", "r²SCAN": 0.43, "HSE06": 0.23, "DD-PBE0": -0.19, "HISS": 0.03}, {"member": "cell 8, site 85 (In2Zn)", "r²SCAN": -0.09, "HSE06": -0.32, "DD-PBE0": -0.78, "HISS": -0.65, "HSE06, relaxed": -0.35}, {"member": "cell 8, site 88 (InGa2)", "r²SCAN": -0.27, "DD-PBE0": -0.9, "HISS": -0.69, "HSE06, relaxed": -0.49}]}, {"quantity": "the level (+2/0) from the conduction edge with both charges at the chosen site, before any settling elsewhere, in eV", "methods_and_checks": ["Plane-wave PAW DFT, in periodic amorphous cells of about 72 metal atoms that a learned potential quenched and r²SCAN relaxed. r²SCAN found the structures, and the hybrids are single points there. DD-PBE0 has 1/ε∞ of exact exchange, and HISS is a double range-separated hybrid. \"HSE06, relaxed\" is no single point, but has each structure converged again in HSE06. At each charge DFT relaxed starting structures about the site, and for a full shell that stayed there a learned potential proposed more. The lowest form at the site was taken, which needn't be the lowest in the cell. Where hops were searched, it then settled, step by step, into any lower minimum that it reaches with its electrons kept, either over less than 0.2 eV or, if that minimum is no hop away, by a way no higher than its lowest hop. Values are for the settled form unless they say otherwise. A vacancy lies at that O site of the perfect film which is left over when all O are matched to those by the least movement, so it can move while trapped electrons stay on some of the same metals. An ionised one often settles at another site, and its main level then includes that move. Annealing, which wasn't done, would let an ionised one find lower sites and the glass close up further about it, and so raise its levels. A formation energy has the Fermi level at the conduction edge, counts O from ½O₂ and H from ½H₂ at rest, and has Kumagai and Oba's correction for a charge's images. A level (q/q′) is the Fermi level at which those charges tie. Levels are counted from the same method's conduction edge in the perfect cell, with its atoms at rest, so a negative one is in the gap and a positive one in the band. A site that has no such form, as one that traps nothing, has no value. From each method's conduction edge, 29 levels lay on average 0.57 eV higher in r²SCAN than in the RPA with G₀W₀'s edge, and 0.40 higher in HSE06 (19 and 14% of G₀W₀'s gap). DD-PBE0's and HISS's differed from the RPA's by 2 and 5% of it (root mean squares), though their gaps are 17% wider. In a larger sample r²SCAN's offset from the RPA was about 60% greater in Ga₂O₃ than in In-rich films, and HSE06's 35% (from seven and eight levels), so both probably understate a fall in levels with Ga. Shallow forms may ionise in a larger cell, and are commonest in films with little Ga. We found no measured thermodynamic level or formation energy of this defect in an amorphous film, so those and their trends with composition are unchecked. In crystalline ZnO, each method makes the vacancy deep, with no stable +1 charge, as is observed. Its filled level's depth there was 32% (1.0 eV) less than its absorption peak's energy in HSE06, which misses our bar of 0.8 eV, and 9 to 11% less in DD-PBE0 and HISS. With no bar set, 53 neutral vacancies' filled levels in amorphous InGaZnO₄ were compared with the mean optical depths of states in two sorts of transistor, which were put down to vacancies only by comparison with DFT. On average HSE06's were 17 and 31% too shallow, DD-PBE0's 36 and 13% too deep, and HISS's within 15%. HSE06's gap of amorphous InGaZnO₄ is 21% under measured ones, and DD-PBE0's and HISS's are 8 to 9% over."], "members": [{"member": "cell 1, site 110 (GaZn2)", "r²SCAN": 0.38, "HSE06": 0.19, "DD-PBE0": -0.26, "HISS": -0.11}, {"member": "cell 1, site 111 (InGa2)", "r²SCAN": 0.35, "DD-PBE0": -0.28, "HISS": -0.1, "HSE06, relaxed": 0.11}, {"member": "cell 1, site 145 (In3Ga)", "r²SCAN": -0.03, "HSE06": -0.28, "DD-PBE0": -0.76, "HISS": -0.67, "HSE06, relaxed": -0.29}, {"member": "cell 1, site 158 (In2Ga)", "r²SCAN": 0.24, "HSE06": -0.03, "DD-PBE0": -0.48, "HISS": -0.36, "HSE06, relaxed": -0.08}, {"member": "cell 2, site 116 (In2GaZn)", "r²SCAN": 0.01, "HSE06": -0.2, "DD-PBE0": -0.65, "HSE06, relaxed": -0.23}, {"member": "cell 2, site 153 (InGa2Zn)", "r²SCAN": 0.43, "HSE06": 0.26, "DD-PBE0": -0.16, "HISS": 0.04, "HSE06, relaxed": 0.23}, {"member": "cell 2, site 166 (In3Ga)", "r²SCAN": 0.2, "HSE06": -0.06, "HISS": -0.49, "HSE06, relaxed": -0.09}, {"member": "cell 2, site 81 (In2Ga)", "r²SCAN": -0.21, "HSE06": -0.46, "DD-PBE0": -0.92, "HISS": -0.86, "HSE06, relaxed": -0.48}, {"member": "cell 3, site 116 (GaZn2)", "note": "Its trapped form is shallow in r²SCAN.", "r²SCAN": 0.42, "HSE06": 0.23, "DD-PBE0": -0.22, "HISS": -0.11, "HSE06, relaxed": 0.21}, {"member": "cell 3, site 129 (Ga2Zn3)", "r²SCAN": 0.4, "HSE06": 0.16, "DD-PBE0": -0.32, "HISS": -0.28, "HSE06, relaxed": 0.16}, {"member": "cell 3, site 84 (In3Ga)", "r²SCAN": -0.26, "DD-PBE0": -0.92, "HISS": -0.83}, {"member": "cell 3, site 93 (In3)", "note": "Its defect led to a lower form of the cell.", "r²SCAN": 0.18, "HSE06": -0.13, "DD-PBE0": -0.62, "HISS": -0.59, "HSE06, relaxed": -0.17}, {"member": "cell 4, site 114 (InGa2Zn)", "r²SCAN": 0.48, "HSE06": 0.29, "DD-PBE0": -0.16, "HISS": -0.06, "HSE06, relaxed": 0.24}, {"member": "cell 4, site 130 (In2GaZn)", "r²SCAN": 0.16, "HSE06": -0.08, "DD-PBE0": -0.53, "HISS": -0.34, "HSE06, relaxed": -0.13}, {"member": "cell 4, site 141 (InGaZn)", "r²SCAN": 0.0, "HSE06": -0.2, "DD-PBE0": -0.63, "HISS": -0.44, "HSE06, relaxed": -0.24}, {"member": "cell 4, site 86 (InGaZn)", "r²SCAN": -0.36, "HSE06": -0.6, "DD-PBE0": -1.07, "HISS": -0.94, "HSE06, relaxed": -0.61}, {"member": "cell 5, site 101 (In2Ga)", "note": "Its defect led to a lower form of the cell.", "r²SCAN": 0.25, "HSE06": 0.12, "DD-PBE0": -0.3, "HISS": -0.07, "HSE06, relaxed": 0.08}, {"member": "cell 5, site 152 (In2Zn2)", "r²SCAN": 0.14, "HSE06": -0.14, "DD-PBE0": -0.6, "HSE06, relaxed": -0.18}, {"member": "cell 5, site 166 (GaZn3)", "r²SCAN": 0.28, "HSE06": 0.11, "DD-PBE0": -0.31, "HISS": -0.1, "HSE06, relaxed": 0.07}, {"member": "cell 5, site 99 (In2Ga)", "r²SCAN": -0.31, "HSE06": -0.52, "DD-PBE0": -0.97, "HISS": -0.84, "HSE06, relaxed": -0.55}, {"member": "cell 6, site 106 (In2Ga)", "r²SCAN": -0.37, "HSE06": -0.65, "DD-PBE0": -1.12, "HISS": -1.03, "HSE06, relaxed": -0.68}, {"member": "cell 6, site 156 (In3Zn)", "r²SCAN": 0.34, "HSE06": 0.05, "HISS": -0.3, "HSE06, relaxed": 0.02}, {"member": "cell 6, site 164 (InGaZn2)", "r²SCAN": -0.3, "HSE06": -0.48, "DD-PBE0": -0.93, "HISS": -0.78}, {"member": "cell 6, site 78 (In2Ga2)", "r²SCAN": -0.12, "HSE06": -0.35, "DD-PBE0": -0.8, "HISS": -0.66, "HSE06, relaxed": -0.39}, {"member": "cell 7, site 120 (In2Ga2)", "r²SCAN": -0.18, "HSE06": -0.46, "DD-PBE0": -0.92, "HISS": -0.79, "HSE06, relaxed": -0.48}, {"member": "cell 7, site 136 (InGaZn)", "note": "Its trapped form is shallow in r²SCAN.", "r²SCAN": 0.11, "HSE06": -0.07, "DD-PBE0": -0.5, "HISS": -0.32, "HSE06, relaxed": -0.12}, {"member": "cell 7, site 147 (GaZn2)", "r²SCAN": 0.1, "HSE06": -0.11, "DD-PBE0": -0.55, "HISS": -0.38, "HSE06, relaxed": -0.17}, {"member": "cell 7, site 152 (InGaZn2)", "r²SCAN": 0.23, "HSE06": 0.05, "DD-PBE0": -0.37, "HISS": -0.12, "HSE06, relaxed": 0.01}, {"member": "cell 8, site 127 (In4)", "r²SCAN": -0.39, "HSE06": -0.62, "DD-PBE0": -1.08, "HISS": -0.93, "HSE06, relaxed": -0.65}, {"member": "cell 8, site 142 (Ga2Zn2)", "r²SCAN": -0.01, "HSE06": -0.24, "DD-PBE0": -0.69, "HISS": -0.55, "HSE06, relaxed": -0.26}, {"member": "cell 8, site 85 (In2Zn)", "r²SCAN": -0.22, "HSE06": -0.48, "DD-PBE0": -0.94, "HISS": -0.82}, {"member": "cell 8, site 88 (InGa2)", "r²SCAN": -0.24, "HSE06": -0.49, "DD-PBE0": -0.93, "HISS": -0.78, "HSE06, relaxed": -0.52}]}, {"quantity": "the formation energy at charge +2, in eV", "methods_and_checks": ["Plane-wave PAW DFT, in periodic amorphous cells of about 72 metal atoms that a learned potential quenched and r²SCAN relaxed. r²SCAN found the structures, and the hybrids are single points there. DD-PBE0 has 1/ε∞ of exact exchange, and HISS is a double range-separated hybrid. \"HSE06, relaxed\" is no single point, but has each structure converged again in HSE06. At each charge DFT relaxed starting structures about the site, and for a full shell that stayed there a learned potential proposed more. The lowest form at the site was taken, which needn't be the lowest in the cell. Where hops were searched, it then settled, step by step, into any lower minimum that it reaches with its electrons kept, either over less than 0.2 eV or, if that minimum is no hop away, by a way no higher than its lowest hop. Values are for the settled form unless they say otherwise. A vacancy lies at that O site of the perfect film which is left over when all O are matched to those by the least movement, so it can move while trapped electrons stay on some of the same metals. An ionised one often settles at another site, and its main level then includes that move. Annealing, which wasn't done, would let an ionised one find lower sites and the glass close up further about it, and so raise its levels. A formation energy has the Fermi level at the conduction edge, counts O from ½O₂ and H from ½H₂ at rest, and has Kumagai and Oba's correction for a charge's images. A level (q/q′) is the Fermi level at which those charges tie. Levels are counted from the same method's conduction edge in the perfect cell, with its atoms at rest, so a negative one is in the gap and a positive one in the band. A site that has no such form, as one that traps nothing, has no value. From each method's conduction edge, 29 levels lay on average 0.57 eV higher in r²SCAN than in the RPA with G₀W₀'s edge, and 0.40 higher in HSE06 (19 and 14% of G₀W₀'s gap). DD-PBE0's and HISS's differed from the RPA's by 2 and 5% of it (root mean squares), though their gaps are 17% wider. In a larger sample r²SCAN's offset from the RPA was about 60% greater in Ga₂O₃ than in In-rich films, and HSE06's 35% (from seven and eight levels), so both probably understate a fall in levels with Ga. Shallow forms may ionise in a larger cell, and are commonest in films with little Ga. We found no measured thermodynamic level or formation energy of this defect in an amorphous film, so those and their trends with composition are unchecked. In crystalline ZnO, each method makes the vacancy deep, with no stable +1 charge, as is observed. Its filled level's depth there was 32% (1.0 eV) less than its absorption peak's energy in HSE06, which misses our bar of 0.8 eV, and 9 to 11% less in DD-PBE0 and HISS. With no bar set, 53 neutral vacancies' filled levels in amorphous InGaZnO₄ were compared with the mean optical depths of states in two sorts of transistor, which were put down to vacancies only by comparison with DFT. On average HSE06's were 17 and 31% too shallow, DD-PBE0's 36 and 13% too deep, and HISS's within 15%. HSE06's gap of amorphous InGaZnO₄ is 21% under measured ones, and DD-PBE0's and HISS's are 8 to 9% over."], "members": [{"member": "cell 1, site 110 (GaZn2)", "note": "Its own metals are InZn3.", "r²SCAN": 2.8, "HSE06": 2.95, "DD-PBE0": 3.95, "HISS": 4.04, "HSE06, relaxed": 3.02}, {"member": "cell 1, site 111 (InGa2)", "r²SCAN": 2.84, "HSE06": 3.03, "DD-PBE0": 3.98, "HISS": 3.95, "HSE06, relaxed": 3.08}, {"member": "cell 1, site 145 (In3Ga)", "r²SCAN": 2.48, "HSE06": 2.61, "DD-PBE0": 3.59, "HISS": 3.6, "HSE06, relaxed": 2.65}, {"member": "cell 1, site 158 (In2Ga)", "r²SCAN": 3.13, "HSE06": 3.38, "DD-PBE0": 4.36, "HISS": 4.39, "HSE06, relaxed": 3.47}, {"member": "cell 2, site 116 (In2GaZn)", "r²SCAN": 3.97, "HSE06": 4.22, "DD-PBE0": 5.2, "HISS": 5.26, "HSE06, relaxed": 4.28}, {"member": "cell 2, site 153 (InGa2Zn)", "r²SCAN": 3.53, "HSE06": 3.63, "DD-PBE0": 4.55, "HISS": 4.45, "HSE06, relaxed": 3.7}, {"member": "cell 2, site 166 (In3Ga)", "r²SCAN": 3.34, "HSE06": 3.61, "DD-PBE0": 4.66, "HISS": 4.89, "HSE06, relaxed": 3.67}, {"member": "cell 2, site 81 (In2Ga)", "r²SCAN": 3.17, "HSE06": 3.4, "DD-PBE0": 4.39, "HISS": 4.43, "HSE06, relaxed": 3.46}, {"member": "cell 3, site 116 (GaZn2)", "r²SCAN": 2.59, "HSE06": 2.94, "DD-PBE0": 3.94, "HISS": 4.1, "HSE06, relaxed": 3.0}, {"member": "cell 3, site 129 (Ga2Zn3)", "r²SCAN": 2.84, "HSE06": 3.17, "DD-PBE0": 4.21, "HISS": 4.39, "HSE06, relaxed": 3.21}, {"member": "cell 3, site 84 (In3Ga)", "r²SCAN": 4.26, "HSE06": 4.44, "DD-PBE0": 5.42, "HISS": 5.51, "HSE06, relaxed": 4.54}, {"member": "cell 3, site 93 (In3)", "note": "Its defect led to a lower form of the cell.", "r²SCAN": 3.0, "HSE06": 3.47, "DD-PBE0": 4.55, "HISS": 4.87, "HSE06, relaxed": 3.51}, {"member": "cell 4, site 114 (InGa2Zn)", "note": "Its own metals are InGaZn2.", "r²SCAN": 2.48, "HSE06": 2.74, "DD-PBE0": 3.76, "HISS": 3.92, "HSE06, relaxed": 2.82}, {"member": "cell 4, site 130 (In2GaZn)", "r²SCAN": 3.42, "HSE06": 3.75, "DD-PBE0": 4.74, "HISS": 4.72, "HSE06, relaxed": 3.84}, {"member": "cell 4, site 141 (InGaZn)", "r²SCAN": 3.94, "HSE06": 4.2, "DD-PBE0": 5.17, "HISS": 5.13, "HSE06, relaxed": 4.28}, {"member": "cell 4, site 86 (InGaZn)", "r²SCAN": 4.3, "HSE06": 4.6, "DD-PBE0": 5.63, "HISS": 5.72, "HSE06, relaxed": 4.63}, {"member": "cell 5, site 101 (In2Ga)", "note": "Its defect led to a lower form of the cell.", "r²SCAN": 2.77, "HSE06": 2.92, "DD-PBE0": 3.89, "HISS": 3.9, "HSE06, relaxed": 2.99}, {"member": "cell 5, site 152 (In2Zn2)", "r²SCAN": 3.12, "HSE06": 3.48, "DD-PBE0": 4.5, "HISS": 4.65, "HSE06, relaxed": 3.55}, {"member": "cell 5, site 166 (GaZn3)", "r²SCAN": 3.32, "HSE06": 3.58, "DD-PBE0": 4.51, "HISS": 4.45, "HSE06, relaxed": 3.64}, {"member": "cell 5, site 99 (In2Ga)", "note": "Its own metals are InGaZn2.", "r²SCAN": 3.36, "HSE06": 3.55, "DD-PBE0": 4.5, "HISS": 4.46, "HSE06, relaxed": 3.61}, {"member": "cell 6, site 106 (In2Ga)", "note": "Its own metals are In2GaZn.", "r²SCAN": 2.69, "HSE06": 2.89, "DD-PBE0": 3.85, "HISS": 3.76, "HSE06, relaxed": 2.96}, {"member": "cell 6, site 156 (In3Zn)", "r²SCAN": 2.17, "HSE06": 2.38, "DD-PBE0": 3.36, "HISS": 3.28, "HSE06, relaxed": 2.45}, {"member": "cell 6, site 164 (InGaZn2)", "note": "Its own metals are In2Ga.", "r²SCAN": 3.98, "HSE06": 4.22, "DD-PBE0": 5.23, "HISS": 5.31, "HSE06, relaxed": 4.27}, {"member": "cell 6, site 78 (In2Ga2)", "r²SCAN": 4.24, "HSE06": 4.48, "DD-PBE0": 5.48, "HISS": 5.54, "HSE06, relaxed": 4.56}, {"member": "cell 7, site 120 (In2Ga2)", "note": "Its own metals are Ga2Zn.", "r²SCAN": 2.72, "HSE06": 2.96, "DD-PBE0": 3.95, "HISS": 3.94, "HSE06, relaxed": 3.05}, {"member": "cell 7, site 136 (InGaZn)", "r²SCAN": 3.39, "DD-PBE0": 4.8, "HISS": 4.97, "HSE06, relaxed": 3.85}, {"member": "cell 7, site 147 (GaZn2)", "r²SCAN": 3.42, "HSE06": 3.71, "DD-PBE0": 4.67, "HISS": 4.6, "HSE06, relaxed": 3.81}, {"member": "cell 7, site 152 (InGaZn2)", "note": "Its own metals are Ga3Zn.", "r²SCAN": 2.24, "HSE06": 2.48, "DD-PBE0": 3.46, "HISS": 3.42, "HSE06, relaxed": 2.56}, {"member": "cell 8, site 127 (In4)", "note": "Its own metals are In2Zn.", "r²SCAN": 3.08, "HSE06": 3.25, "DD-PBE0": 4.16, "HISS": 4.12, "HSE06, relaxed": 3.31}, {"member": "cell 8, site 142 (Ga2Zn2)", "r²SCAN": 3.99, "HSE06": 4.25, "DD-PBE0": 5.24, "HISS": 5.27, "HSE06, relaxed": 4.3}, {"member": "cell 8, site 85 (In2Zn)", "r²SCAN": 3.9, "HSE06": 4.18, "DD-PBE0": 5.18, "HISS": 5.28, "HSE06, relaxed": 4.23}, {"member": "cell 8, site 88 (InGa2)", "r²SCAN": 4.25, "HSE06": 4.57, "DD-PBE0": 5.55, "HISS": 5.6, "HSE06, relaxed": 4.63}]}, {"quantity": "the formation energy at charge 0, in eV", "methods_and_checks": ["Plane-wave PAW DFT, in periodic amorphous cells of about 72 metal atoms that a learned potential quenched and r²SCAN relaxed. r²SCAN found the structures, and the hybrids are single points there. DD-PBE0 has 1/ε∞ of exact exchange, and HISS is a double range-separated hybrid. \"HSE06, relaxed\" is no single point, but has each structure converged again in HSE06. At each charge DFT relaxed starting structures about the site, and for a full shell that stayed there a learned potential proposed more. The lowest form at the site was taken, which needn't be the lowest in the cell. Where hops were searched, it then settled, step by step, into any lower minimum that it reaches with its electrons kept, either over less than 0.2 eV or, if that minimum is no hop away, by a way no higher than its lowest hop. Values are for the settled form unless they say otherwise. A vacancy lies at that O site of the perfect film which is left over when all O are matched to those by the least movement, so it can move while trapped electrons stay on some of the same metals. An ionised one often settles at another site, and its main level then includes that move. Annealing, which wasn't done, would let an ionised one find lower sites and the glass close up further about it, and so raise its levels. A formation energy has the Fermi level at the conduction edge, counts O from ½O₂ and H from ½H₂ at rest, and has Kumagai and Oba's correction for a charge's images. A level (q/q′) is the Fermi level at which those charges tie. Levels are counted from the same method's conduction edge in the perfect cell, with its atoms at rest, so a negative one is in the gap and a positive one in the band. A site that has no such form, as one that traps nothing, has no value. From each method's conduction edge, 29 levels lay on average 0.57 eV higher in r²SCAN than in the RPA with G₀W₀'s edge, and 0.40 higher in HSE06 (19 and 14% of G₀W₀'s gap). DD-PBE0's and HISS's differed from the RPA's by 2 and 5% of it (root mean squares), though their gaps are 17% wider. In a larger sample r²SCAN's offset from the RPA was about 60% greater in Ga₂O₃ than in In-rich films, and HSE06's 35% (from seven and eight levels), so both probably understate a fall in levels with Ga. Shallow forms may ionise in a larger cell, and are commonest in films with little Ga. We found no measured thermodynamic level or formation energy of this defect in an amorphous film, so those and their trends with composition are unchecked. In crystalline ZnO, each method makes the vacancy deep, with no stable +1 charge, as is observed. Its filled level's depth there was 32% (1.0 eV) less than its absorption peak's energy in HSE06, which misses our bar of 0.8 eV, and 9 to 11% less in DD-PBE0 and HISS. With no bar set, 53 neutral vacancies' filled levels in amorphous InGaZnO₄ were compared with the mean optical depths of states in two sorts of transistor, which were put down to vacancies only by comparison with DFT. On average HSE06's were 17 and 31% too shallow, DD-PBE0's 36 and 13% too deep, and HISS's within 15%. HSE06's gap of amorphous InGaZnO₄ is 21% under measured ones, and DD-PBE0's and HISS's are 8 to 9% over."], "members": [{"member": "cell 1, site 110 (GaZn2)", "note": "Its own metals are InGaZn.", "r²SCAN": 3.5, "HSE06": 3.33, "DD-PBE0": 3.45, "HISS": 3.84, "HSE06, relaxed": 3.34}, {"member": "cell 1, site 111 (InGa2)", "r²SCAN": 3.54, "HSE06": 3.33, "DD-PBE0": 3.42, "HISS": 3.75, "HSE06, relaxed": 3.31}, {"member": "cell 1, site 145 (In3Ga)", "r²SCAN": 2.42, "HSE06": 2.06, "DD-PBE0": 2.08, "HISS": 2.25, "HSE06, relaxed": 2.06}, {"member": "cell 1, site 158 (In2Ga)", "r²SCAN": 3.61, "HSE06": 3.32, "DD-PBE0": 3.39, "HISS": 3.66}, {"member": "cell 2, site 116 (In2GaZn)", "r²SCAN": 3.98, "HSE06": 3.82, "DD-PBE0": 3.9, "HISS": 4.24, "HSE06, relaxed": 3.82}, {"member": "cell 2, site 153 (InGa2Zn)", "r²SCAN": 4.39, "HSE06": 4.16, "DD-PBE0": 4.24, "HISS": 4.53, "HSE06, relaxed": 4.15}, {"member": "cell 2, site 166 (In3Ga)", "r²SCAN": 3.74, "HSE06": 3.49, "DD-PBE0": 3.58, "HISS": 3.91, "HSE06, relaxed": 3.49}, {"member": "cell 2, site 81 (In2Ga)", "r²SCAN": 2.75, "HSE06": 2.49, "DD-PBE0": 2.54, "HISS": 2.72, "HSE06, relaxed": 2.5}, {"member": "cell 3, site 116 (GaZn2)", "note": "Its trapped form is shallow in r²SCAN.", "r²SCAN": 3.43, "HSE06": 3.4, "DD-PBE0": 3.5, "HISS": 3.88, "HSE06, relaxed": 3.41}, {"member": "cell 3, site 129 (Ga2Zn3)", "r²SCAN": 3.64, "HSE06": 3.5, "DD-PBE0": 3.58, "HISS": 3.83, "HSE06, relaxed": 3.52}, {"member": "cell 3, site 84 (In3Ga)", "r²SCAN": 3.75, "HSE06": 3.5, "DD-PBE0": 3.57, "HISS": 3.85, "HSE06, relaxed": 3.51}, {"member": "cell 3, site 93 (In3)", "note": "Its defect led to a lower form of the cell.", "r²SCAN": 3.36, "HSE06": 3.21, "DD-PBE0": 3.31, "HISS": 3.7, "HSE06, relaxed": 3.18}, {"member": "cell 4, site 114 (InGa2Zn)", "r²SCAN": 3.76, "HSE06": 3.59, "DD-PBE0": 3.68, "HISS": 4.01, "HSE06, relaxed": 3.58}, {"member": "cell 4, site 130 (In2GaZn)", "r²SCAN": 3.74, "HSE06": 3.58, "DD-PBE0": 3.68, "HISS": 4.05, "HSE06, relaxed": 3.57}, {"member": "cell 4, site 141 (InGaZn)", "r²SCAN": 3.93, "HSE06": 3.8, "DD-PBE0": 3.9, "HISS": 4.25, "HSE06, relaxed": 3.8}, {"member": "cell 4, site 86 (InGaZn)", "r²SCAN": 3.59, "HSE06": 3.41, "DD-PBE0": 3.49, "HISS": 3.83, "HSE06, relaxed": 3.4}, {"member": "cell 5, site 101 (In2Ga)", "note": "Its defect led to a lower form of the cell."}, {"member": "cell 5, site 152 (In2Zn2)", "r²SCAN": 3.41, "HSE06": 3.2, "DD-PBE0": 3.29, "HISS": 3.63, "HSE06, relaxed": 3.19}, {"member": "cell 5, site 166 (GaZn3)", "r²SCAN": 3.89, "HSE06": 3.8, "DD-PBE0": 3.9, "HISS": 4.24, "HSE06, relaxed": 3.78}, {"member": "cell 5, site 99 (In2Ga)", "r²SCAN": 3.12, "HSE06": 2.91, "DD-PBE0": 2.97, "HISS": 3.23, "HSE06, relaxed": 2.91}, {"member": "cell 6, site 106 (In2Ga)", "r²SCAN": 2.88, "HSE06": 2.62, "DD-PBE0": 2.65, "HISS": 2.82, "HSE06, relaxed": 2.61}, {"member": "cell 6, site 156 (In3Zn)", "r²SCAN": 2.84, "HSE06": 2.49, "DD-PBE0": 2.53, "HISS": 2.68, "HSE06, relaxed": 2.49}, {"member": "cell 6, site 164 (InGaZn2)", "r²SCAN": 3.97, "HSE06": 3.83, "DD-PBE0": 3.93, "HISS": 4.27, "HSE06, relaxed": 3.83}, {"member": "cell 6, site 78 (In2Ga2)", "r²SCAN": 4.01, "HSE06": 3.79, "DD-PBE0": 3.88, "HISS": 4.21, "HSE06, relaxed": 3.78}, {"member": "cell 7, site 120 (In2Ga2)", "r²SCAN": 3.67, "HSE06": 3.42, "DD-PBE0": 3.49, "HISS": 3.8, "HSE06, relaxed": 3.43}, {"member": "cell 7, site 136 (InGaZn)", "note": "Its trapped form is shallow in r²SCAN.", "r²SCAN": 3.62, "HSE06": 3.62, "DD-PBE0": 3.81, "HISS": 4.34, "HSE06, relaxed": 3.62}, {"member": "cell 7, site 147 (GaZn2)", "r²SCAN": 3.62, "HSE06": 3.49, "DD-PBE0": 3.57, "HISS": 3.84, "HSE06, relaxed": 3.48}, {"member": "cell 7, site 152 (InGaZn2)", "r²SCAN": 3.57, "HSE06": 3.39, "DD-PBE0": 3.5, "HISS": 3.84, "HSE06, relaxed": 3.4}, {"member": "cell 8, site 127 (In4)", "r²SCAN": 3.65, "HSE06": 3.37, "DD-PBE0": 3.45, "HISS": 3.79, "HSE06, relaxed": 3.36}, {"member": "cell 8, site 142 (Ga2Zn2)", "r²SCAN": 3.97, "HSE06": 3.78, "DD-PBE0": 3.87, "HISS": 4.17}, {"member": "cell 8, site 85 (In2Zn)", "r²SCAN": 3.45, "HSE06": 3.21, "HISS": 3.64, "HSE06, relaxed": 3.21}, {"member": "cell 8, site 88 (InGa2)", "HSE06": 3.6, "DD-PBE0": 3.69, "HISS": 4.05, "HSE06, relaxed": 3.6}]}, {"quantity": "the barrier of the lowest hop found at charge +2 (the vacancy moves), in eV", "methods_and_checks": ["Plane-wave PAW DFT, in periodic amorphous cells of about 72 metal atoms that a learned potential quenched and r²SCAN relaxed. r²SCAN found the structures, and the hybrids are single points there. DD-PBE0 has 1/ε∞ of exact exchange, and HISS is a double range-separated hybrid. \"HSE06, relaxed\" is no single point, but has each structure converged again in HSE06. At each charge DFT relaxed starting structures about the site, and for a full shell that stayed there a learned potential proposed more. The lowest form at the site was taken, which needn't be the lowest in the cell. Where hops were searched, it then settled, step by step, into any lower minimum that it reaches with its electrons kept, either over less than 0.2 eV or, if that minimum is no hop away, by a way no higher than its lowest hop. Values are for the settled form unless they say otherwise. A vacancy lies at that O site of the perfect film which is left over when all O are matched to those by the least movement, so it can move while trapped electrons stay on some of the same metals. An ionised one often settles at another site, and its main level then includes that move. Annealing, which wasn't done, would let an ionised one find lower sites and the glass close up further about it, and so raise its levels. A hop moves an O or H by over 1.5 Å to another site, or changes what an H is bonded to. It keeps any trapped electrons at every minimum and saddle on its way, and in r²SCAN has a barrier back of at least 0.15 eV. Its barrier is r²SCAN's highest saddle over the start, with no zero-point energy or correction for images. Where it has several, those within 0.1 eV of that one were tested too, and some lower ones, as where its prefactor is large. Its rate adds the waiting time over any of them that lengthens the wait by a quarter or more in some method. An untested one may still be the slowest. A rate is along that one way, and counts no time in any minimum but the start. A hop's end may fall further. A single hop may be undone, so these aren't the activation energies of diffusion. A hop is a site's lowest of its sort in r²SCAN, even where the defect would sooner ionise. A site has no value where none of that sort was converged, and may have none where its search suggests a lower one, so those that have one needn't be typical. Nor has it one in a method in which the hop is shallow, with a filled level at its start or a counted saddle over the conduction edge or within 0.3 eV of it. Against the RPA at the same structures, 36 barriers of defects with H were on average 12% lower in r²SCAN, and 7 to 8% in HSE06 and DD-PBE0, while HISS's scattered by 12%. For 24 of bare vacancies, the root mean square difference was 5% in HSE06 and DD-PBE0, 10% in r²SCAN and 14% in HISS. Converged again in cells eight times as large, in r²SCAN at the lower cutoff, 61 barriers moved by 0.10 eV (root mean square; 12% of their mean), and most where the defect rearranges the film widely. Nine more had saddles whose filled level lay over r²SCAN's conduction edge or within 0.3 eV of it, and at least four of those ionised. Even with their electrons kept at the defect, the nine fell by 25% on average (17% in HSE06 at those structures), and two by over 75%. We found no measured barrier or rate that is known to be this defect's, so these values are unchecked. Models of films' anneals and transistors' drift that were built on like calculations have missed their tests against measurements."], "members": [{"member": "cell 1, site 110 (GaZn2)", "note": "Its own metals are InZn3.", "r²SCAN": 0.97, "HSE06": 1.09, "DD-PBE0": 1.13, "HISS": 1.2, "HSE06, relaxed": 1.06}, {"member": "cell 1, site 111 (InGa2)", "r²SCAN": 0.91, "HSE06": 1.0, "DD-PBE0": 1.06, "HISS": 1.19, "HSE06, relaxed": 1.03}, {"member": "cell 1, site 145 (In3Ga)", "r²SCAN": 0.82, "HSE06": 0.83, "DD-PBE0": 0.84, "HISS": 0.79, "HSE06, relaxed": 0.82}, {"member": "cell 1, site 158 (In2Ga)", "r²SCAN": 0.45, "HSE06": 0.39, "DD-PBE0": 0.4, "HISS": 0.42, "HSE06, relaxed": 0.4}, {"member": "cell 2, site 116 (In2GaZn)", "r²SCAN": 1.53, "HSE06": 1.69, "DD-PBE0": 1.74, "HISS": 1.9, "HSE06, relaxed": 1.69}, {"member": "cell 2, site 153 (InGa2Zn)", "r²SCAN": 0.78, "HSE06": 1.0, "DD-PBE0": 1.1, "HISS": 1.36, "HSE06, relaxed": 0.99}, {"member": "cell 2, site 166 (In3Ga)", "r²SCAN": 0.53, "DD-PBE0": 0.52, "HSE06, relaxed": 0.56}, {"member": "cell 2, site 81 (In2Ga)", "r²SCAN": 0.68, "HSE06": 0.75, "DD-PBE0": 0.77, "HISS": 0.86, "HSE06, relaxed": 0.76}, {"member": "cell 3, site 116 (GaZn2)", "r²SCAN": 0.91, "HSE06": 0.88, "DD-PBE0": 0.87, "HISS": 0.85, "HSE06, relaxed": 0.88}, {"member": "cell 3, site 129 (Ga2Zn3)", "r²SCAN": 0.76, "HSE06": 0.81, "DD-PBE0": 0.81, "HISS": 0.84, "HSE06, relaxed": 0.8}, {"member": "cell 3, site 84 (In3Ga)", "r²SCAN": 0.29, "HSE06": 0.3, "DD-PBE0": 0.29, "HISS": 0.27, "HSE06, relaxed": 0.3}, {"member": "cell 3, site 93 (In3)", "note": "Its defect led to a lower form of the cell.", "r²SCAN": 0.66, "HSE06": 0.5, "HSE06, relaxed": 0.5}, {"member": "cell 4, site 114 (InGa2Zn)", "note": "Its own metals are InGaZn2.", "r²SCAN": 0.7, "HSE06": 0.66, "DD-PBE0": 0.62, "HSE06, relaxed": 0.67}, {"member": "cell 4, site 130 (In2GaZn)", "r²SCAN": 0.6, "HSE06": 0.6, "DD-PBE0": 0.6, "HISS": 0.63, "HSE06, relaxed": 0.6}, {"member": "cell 4, site 141 (InGaZn)", "r²SCAN": 0.4, "HSE06": 0.46, "DD-PBE0": 0.5, "HISS": 0.62}, {"member": "cell 4, site 86 (InGaZn)", "r²SCAN": 0.62, "HSE06": 0.64, "DD-PBE0": 0.64, "HISS": 0.63, "HSE06, relaxed": 0.66}, {"member": "cell 5, site 101 (In2Ga)", "note": "Its defect led to a lower form of the cell.", "r²SCAN": 1.15, "HSE06": 1.34, "DD-PBE0": 1.41, "HISS": 1.63, "HSE06, relaxed": 1.33}, {"member": "cell 5, site 152 (In2Zn2)", "r²SCAN": 0.82, "HSE06": 0.76, "DD-PBE0": 0.75, "HISS": 0.74}, {"member": "cell 5, site 166 (GaZn3)", "r²SCAN": 0.61, "HSE06": 0.61, "DD-PBE0": 0.65, "HISS": 0.73, "HSE06, relaxed": 0.61}, {"member": "cell 5, site 99 (In2Ga)", "note": "Its own metals are InGaZn2."}, {"member": "cell 6, site 106 (In2Ga)", "note": "Its own metals are In2GaZn.", "r²SCAN": 0.29, "HSE06": 0.24, "DD-PBE0": 0.23, "HISS": 0.18, "HSE06, relaxed": 0.24}, {"member": "cell 6, site 156 (In3Zn)", "r²SCAN": 0.67, "HSE06": 0.69, "DD-PBE0": 0.7, "HISS": 0.71, "HSE06, relaxed": 0.68}, {"member": "cell 6, site 164 (InGaZn2)", "note": "Its own metals are In2Ga.", "r²SCAN": 0.21, "HSE06": 0.26, "DD-PBE0": 0.29, "HISS": 0.36, "HSE06, relaxed": 0.26}, {"member": "cell 6, site 78 (In2Ga2)", "r²SCAN": 0.37, "DD-PBE0": 0.44, "HSE06, relaxed": 0.4}, {"member": "cell 7, site 120 (In2Ga2)", "note": "Its own metals are Ga2Zn.", "r²SCAN": 0.6, "HSE06": 0.58, "DD-PBE0": 0.58, "HISS": 0.62, "HSE06, relaxed": 0.57}, {"member": "cell 7, site 136 (InGaZn)", "r²SCAN": 0.2, "HSE06": 0.26, "DD-PBE0": 0.3, "HISS": 0.4, "HSE06, relaxed": 0.17}, {"member": "cell 7, site 147 (GaZn2)", "r²SCAN": 0.58, "HSE06": 0.56, "DD-PBE0": 0.55, "HSE06, relaxed": 0.56}, {"member": "cell 7, site 152 (InGaZn2)", "note": "Its own metals are Ga3Zn.", "r²SCAN": 0.95, "HSE06": 1.0, "DD-PBE0": 1.02, "HISS": 1.09, "HSE06, relaxed": 1.0}, {"member": "cell 8, site 127 (In4)", "note": "Its own metals are In2Zn.", "r²SCAN": 0.33, "HSE06": 0.38, "DD-PBE0": 0.39, "HISS": 0.38, "HSE06, relaxed": 0.38}, {"member": "cell 8, site 142 (Ga2Zn2)", "r²SCAN": 0.37, "HSE06": 0.46, "DD-PBE0": 0.5, "HISS": 0.61}, {"member": "cell 8, site 85 (In2Zn)", "r²SCAN": 0.3, "HSE06": 0.4, "DD-PBE0": 0.45, "HISS": 0.59, "HSE06, relaxed": 0.4}, {"member": "cell 8, site 88 (InGa2)", "r²SCAN": 1.21, "HSE06": 1.26, "DD-PBE0": 1.29, "HISS": 1.33, "HSE06, relaxed": 1.26}]}, {"quantity": "the barrier of the lowest hop found at charge 0 (the vacancy moves), in eV", "methods_and_checks": ["Plane-wave PAW DFT, in periodic amorphous cells of about 72 metal atoms that a learned potential quenched and r²SCAN relaxed. r²SCAN found the structures, and the hybrids are single points there. DD-PBE0 has 1/ε∞ of exact exchange, and HISS is a double range-separated hybrid. \"HSE06, relaxed\" is no single point, but has each structure converged again in HSE06. At each charge DFT relaxed starting structures about the site, and for a full shell that stayed there a learned potential proposed more. The lowest form at the site was taken, which needn't be the lowest in the cell. Where hops were searched, it then settled, step by step, into any lower minimum that it reaches with its electrons kept, either over less than 0.2 eV or, if that minimum is no hop away, by a way no higher than its lowest hop. Values are for the settled form unless they say otherwise. A vacancy lies at that O site of the perfect film which is left over when all O are matched to those by the least movement, so it can move while trapped electrons stay on some of the same metals. An ionised one often settles at another site, and its main level then includes that move. Annealing, which wasn't done, would let an ionised one find lower sites and the glass close up further about it, and so raise its levels. A hop moves an O or H by over 1.5 Å to another site, or changes what an H is bonded to. It keeps any trapped electrons at every minimum and saddle on its way, and in r²SCAN has a barrier back of at least 0.15 eV. Its barrier is r²SCAN's highest saddle over the start, with no zero-point energy or correction for images. Where it has several, those within 0.1 eV of that one were tested too, and some lower ones, as where its prefactor is large. Its rate adds the waiting time over any of them that lengthens the wait by a quarter or more in some method. An untested one may still be the slowest. A rate is along that one way, and counts no time in any minimum but the start. A hop's end may fall further. A single hop may be undone, so these aren't the activation energies of diffusion. A hop is a site's lowest of its sort in r²SCAN, even where the defect would sooner ionise. A site has no value where none of that sort was converged, and may have none where its search suggests a lower one, so those that have one needn't be typical. Nor has it one in a method in which the hop is shallow, with a filled level at its start or a counted saddle over the conduction edge or within 0.3 eV of it. Against the RPA at the same structures, 36 barriers of defects with H were on average 12% lower in r²SCAN, and 7 to 8% in HSE06 and DD-PBE0, while HISS's scattered by 12%. For 24 of bare vacancies, the root mean square difference was 5% in HSE06 and DD-PBE0, 10% in r²SCAN and 14% in HISS. Converged again in cells eight times as large, in r²SCAN at the lower cutoff, 61 barriers moved by 0.10 eV (root mean square; 12% of their mean), and most where the defect rearranges the film widely. Nine more had saddles whose filled level lay over r²SCAN's conduction edge or within 0.3 eV of it, and at least four of those ionised. Even with their electrons kept at the defect, the nine fell by 25% on average (17% in HSE06 at those structures), and two by over 75%. We found no measured barrier or rate that is known to be this defect's, so these values are unchecked. Models of films' anneals and transistors' drift that were built on like calculations have missed their tests against measurements."], "members": [{"member": "cell 1, site 110 (GaZn2)", "note": "Its own metals are InGaZn. In r²SCAN it would probably ionise first."}, {"member": "cell 1, site 145 (In3Ga)", "note": "In r²SCAN it would probably ionise first.", "DD-PBE0": 2.69}, {"member": "cell 1, site 158 (In2Ga)", "note": "In r²SCAN it would probably ionise first.", "r²SCAN": 1.21, "HSE06": 1.31, "DD-PBE0": 1.36, "HISS": 1.53, "HSE06, relaxed": 1.29}, {"member": "cell 2, site 116 (In2GaZn)", "note": "In r²SCAN it would probably ionise first.", "HSE06": 1.95, "DD-PBE0": 2.01, "HISS": 2.14, "HSE06, relaxed": 1.94}, {"member": "cell 2, site 81 (In2Ga)", "DD-PBE0": 2.06, "HISS": 2.56}, {"member": "cell 3, site 84 (In3Ga)", "note": "In r²SCAN it would probably ionise first.", "DD-PBE0": 2.04, "HISS": 2.45, "HSE06, relaxed": 1.8}, {"member": "cell 3, site 93 (In3)", "note": "Its defect led to a lower form of the cell. In r²SCAN it would probably ionise first.", "HSE06": 1.83, "DD-PBE0": 1.94, "HISS": 2.15, "HSE06, relaxed": 1.85}, {"member": "cell 4, site 130 (In2GaZn)", "note": "In r²SCAN it would probably ionise first.", "DD-PBE0": 3.5, "HISS": 4.01, "HSE06, relaxed": 3.26}, {"member": "cell 4, site 141 (InGaZn)", "note": "In r²SCAN it would probably ionise first.", "DD-PBE0": 2.36}, {"member": "cell 4, site 86 (InGaZn)", "note": "In r²SCAN it would probably ionise first.", "DD-PBE0": 1.85}, {"member": "cell 5, site 101 (In2Ga)", "note": "Its defect led to a lower form of the cell. In r²SCAN it would probably ionise first.", "r²SCAN": 2.93, "HSE06": 3.19, "DD-PBE0": 3.28, "HISS": 3.45, "HSE06, relaxed": 3.19}, {"member": "cell 5, site 152 (In2Zn2)", "note": "In r²SCAN it would probably ionise first.", "DD-PBE0": 2.14, "HISS": 2.5, "HSE06, relaxed": 1.93}, {"member": "cell 5, site 99 (In2Ga)", "note": "In r²SCAN it would probably ionise first.", "HSE06": 2.03, "DD-PBE0": 2.13, "HISS": 2.38}, {"member": "cell 6, site 156 (In3Zn)", "note": "In r²SCAN it would probably ionise first.", "DD-PBE0": 1.82}, {"member": "cell 6, site 164 (InGaZn2)", "note": "In r²SCAN it would probably ionise first.", "r²SCAN": 1.4, "HSE06": 1.41, "DD-PBE0": 1.5, "HISS": 1.73, "HSE06, relaxed": 1.41}, {"member": "cell 7, site 120 (In2Ga2)", "note": "In r²SCAN it would probably ionise first.", "DD-PBE0": 1.3}, {"member": "cell 7, site 136 (InGaZn)", "note": "In r²SCAN it would probably ionise first.", "HSE06": 0.38, "DD-PBE0": 0.3, "HISS": 0.12, "HSE06, relaxed": 0.4}, {"member": "cell 7, site 147 (GaZn2)", "DD-PBE0": 1.7}, {"member": "cell 8, site 127 (In4)", "HSE06": 0.68, "DD-PBE0": 0.76, "HISS": 0.88, "HSE06, relaxed": 0.73}, {"member": "cell 8, site 142 (Ga2Zn2)", "note": "In r²SCAN it would probably ionise first.", "HSE06": 3.29, "DD-PBE0": 3.48, "HISS": 3.82}, {"member": "cell 8, site 85 (In2Zn)", "note": "In r²SCAN it would probably ionise first."}, {"member": "cell 8, site 88 (InGa2)", "HSE06, relaxed": 1.41}]}]}